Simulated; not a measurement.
{"formula": "Cd(SH)I", "space_group": "Pmn2_1", "property": "effective masses", "method": {"name": "r²SCAN+rVV10 without spin–orbit coupling or phonons, as the bare bands' conductivity masses, averaged over each edge's carriers at 300 K", "program": "The DFT code and BoltzTraP2 26.3.1", "known_error": "In our tests against HSE06 with spin–orbit coupling, r²SCAN's mean masses were 8% off for the electrons of 12 semiconductors and 13% off for the holes of nine, which were mostly too light."}, "notes": ["A carrier's mass is the harmonic mean over directions.", "The distance to the next band is the least at one k-point, among the states within 0.1 eV of the edge.", "Spin–orbit coupling on its heavy atoms can change the masses markedly.", "Coordinates of k are in the reciprocal axes of the conventional cell.", "The remaining notes are on the crystal's structure and ground state.", "The gap in r²SCAN+rVV10 is typically 20 to 30% too narrow, by our tests.", "With spin–orbit coupling a gap in r²SCAN+rVV10 is usually too narrow, so it needn't be nearer the real one than the gap without."], "caution": "The crystal's structure or ground state is in some doubt; see the notes after the results.", "values": {"electron_mass_mₑ": 0.29, "electron_masses_by_direction_mₑ": {"along a": 0.25, "along b": 0.29, "along c": 0.34}, "electron_density_of_states_mass_mₑ": 0.28, "effective_density_of_conduction_states_at_300_K_per_cm3": 3.7e+18, "conduction_bottom_at": "Γ", "distance_to_the_next_conduction_band_eV": 1.83, "hole_mass_mₑ": 0.81, "hole_masses_by_direction_mₑ": {"along a": 0.35, "along c": 1.8, "along b": 4.3}, "hole_density_of_states_mass_mₑ": 1.3, "effective_density_of_valence_states_at_300_K_per_cm3": 3.7e+19, "valence_top_at": "zone-boundary point k = (0, 0.5, 0)", "distance_to_the_next_valence_band_eV": 0.25}, "structure": {"cell": {"a": 4.131, "b": 6.984, "c": 6.511}, "sites": [["Cd", "2a", 0, 0.2041, 0], ["H", "2a", 0, 0.7701, 0.1425], ["S", "2a", 0, 0.918, 0.277], ["I", "2a", 0, 0.5975, 0.7585]], "relaxed_in": "r²SCAN+rVV10", "starting_structure": "a calculated one, made by putting other elements into a structure from the Materials Project or the Crystallography Open Database and relaxing it with the learned potential PET-OMat"}, "ground_state": {"method": "r²SCAN+rVV10", "program": "dft", "energy_above_hull_meV_per_atom": 6, "magnetic_order": "none"}, "notes_on_the_results": {"notes": ["The remaining notes are on the crystal's structure and ground state.", "The crystal's strongest bonds, judged by their lengths, formed layers before its relaxation, and now form a three-dimensional network."]}, "run_times": {"this_property": ["r²SCAN+rVV10 single point with band energies (8 atoms, 54 k-points, bands at 60 k-points): 18 s on 4 vCPUs (Intel Xeon).", "r²SCAN+rVV10 single point with band energies, 5 runs (8 atoms, 54 k-points): from 7 s (bands at 211 k-points) to 20 s (bands at 252 k-points) on 16 vCPUs (Intel Xeon), summing to 70 s.", "BoltzTraP2, band interpolation and Boltzmann transport (8 atoms, 4 bands, 721 irreducible k-points): 24 s on 4 vCPUs (Intel Xeon).", "Together these used 21 vCPU-minutes."]}}